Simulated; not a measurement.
{"film": "TiSi2", "face": "C49-TiSi₂(021)", "precursor": "Ti(CH3)2Cp2", "co_reactants": ["SiH4", "H2"], "abbreviations": {"CpH": "cyclopentadiene, C5H6", "Cp": "cyclopentadienyl, C5H5"}, "about": "A calculated cycle of thermal atomic layer deposition (ALD), in growth on one face of the film itself, so it says nothing of nucleation on another material. Its values are calculated, and use a measurement only where they say so. The precursor and the process may never have been tried, and volatility wasn't calculated. * marks an adsorbed species, (g) a gas and (s) a solid. Formulas show which atoms are joined, and no multiple bonds.", "caveat": "In rev-vdW-DF2's tests of this slab with Cl, CO and an adatom, a finer k-mesh than the energies' moved an energy of adsorption by up to 0.010 eV (0.7%), a wider cell (where the site was the same) by 0.01 eV (0.8%), and more held layers by 0.04 eV (3.3%), where the percentages are of those energies' mean size. By rev-vdW-DF2's static energies this ending would take up more Si even at the film's Si-poor limit, so a lone fragment here binds to a face that would probably be partly covered. The solid TiSi2 of a cycle's reactions is the usual form, against which this one's static energy is -0.015 eV an atom in rev-vdW-DF2. The film is taken to be this form of the crystal, though it may grow in another, or be amorphous.", "series": ["Thermal ALD on C49-TiSi₂(021) with SiH4 and then H2, in which the metal's precursor changes", "Thermal ALD on C49-TiSi₂(021) from Ti(CH3)2Cp2, in which the co-reactant changes", "Thermal ALD from Ti(CH3)2Cp2 and SiH4 and then H2, in which the film or its face changes"], "conditions": "Ti(CH3)2Cp2 at 10 Pa for 2 s, then SiH4 at 100 Pa for 10 s, then H2 at 100 Pa for 10 s, each followed by 5 s in vacuum.", "method": {"slab": "The slab was cut from the crystal at rev-vdW-DF2's lattice (a = 3.537, b = 13.585, c = 3.572 Å), and is 8.6 Å thick, with its lowest 56% of atoms held and Si outermost. In rev-vdW-DF2 it had the lowest surface energy, by only 0.1%, of 34 endings of 9 low-index faces that aren't polar, each in its smallest cell, at chemical potentials midway between those of the film's equilibria with its two neighbouring solids.", "dft": "Plane-wave PAW DFT in our DFT code. Each adsorbed fragment and each step was calculated alone on a slab about 11 to 14 Å wide. Learned potentials proposed poses and paths, and rev-vdW-DF2 gave the structures and the adsorbates' harmonic vibrations. r²SCAN+rVV10, optB88-vdW and RPBE are single points on those. optB88-vdW is close kin to rev-vdW-DF2, so their agreement shows little. RPBE has no dispersion, and can leave a molecule unbound on those structures, which acts as a false barrier to its landing, so its kinetics means little for bulky precursors.", "network": "The steps were listed by rule: the loss of each ligand, the scissions of small fragments, chosen transfers of H and of ligands, and the ways to volatile products. A step outside that list may be faster. A metal complex or silane that any of our cycles doses is taken only in the pose in which it lands, even where a step makes it on the face. Some have a form that is lower by 0.2 to about 2 eV, so such a step can be far too slow. A larger ligand breaks down only by the one or two routes that a rough search with the learned potential PET-MAD found easiest, and takes H in one order. That choice matters: for one Ru precursor, adding other cycles' carbon fragments cut the growth 7 to 600 times, and the precursor's own deposition thousands of times.", "rates": "Harmonic transition-state theory, on the adsorbates' own modes less a saddle's lowest, with those under 50 cm⁻¹ raised to that, and ideal gases with their full entropy. There's no tunnelling, and equivalent paths count once. Diffusion and a molecule's landing in its adsorbed state are assumed to have no barrier. An atom joins or leaves a solid, with no barrier, as a bare adatom. On a flat face a lone one usually lies well above the solid, so the last ligand may leave more easily at a real step or island. A metal atom can also do so with one of the face's O, as at a kink, and in a further run with one halogen. Either can give etching, which may or may not be real. Where DFT's layers of a compound film's own elements, or of Al or Zn, gather into islands, atoms also pass straight between those and the solids, which can speed etching as well as growth, though a step's values are a lone adatom's. Other atoms first have to leave theirs.", "simulation": "Our own mean-field rate equations, with 15 sites a nm² and nothing fitted to measurements, ran from the clean face for up to 100 cycles. Residues can go on building up for thousands, so even a growth that isn't marked as still changing may later fall, or stop. By-products never return, one with a metal, Si or B but no C or H leaves no faster than its vapour pressure in that functional allows (where it isn't also a reactant, and the calculated solids and 100 Pa of O2 can make it up; RPBE's is often many powers of ten above the others', and can give false etching), and the face keeps its structure. In a cycle, residues stay on top and block the face, and a solid that their chemical potentials favour is only noted. The precursor was also run by itself, on the steps that all its cycles on this face share, and once more with its metal's carbides, nitrides, oxides and phosphides free to grow and one atomic layer of the film within reach. Any carbon of its own can also become graphite, with no barrier, in a third such run, and in no other. In those three its own O, and its N except on a nitride, are crowded as its other fragments are. No other solid has a surface of its own, so the model can miss the growth of an oxide that ends a real window. The cycles ended sooner only where they repeated exactly, or were very slow to integrate. Any others are marked as still changing if their deposit varied by over 5% plus 0.005 atoms a nm² in the last 30, unless they swing. A swing's mean can depend on the time steps. The metal and each calculated compound of the film's two elements can grow, with no barrier to nucleation or to mixing, though a bare metal atom reaches a compound only through its pure solid, and one atomic layer of the earlier film can react in each cycle, or in the whole of a reactant's run by itself. Many windows rest on that depth. Si or B that nothing takes up stays adsorbed, so its dose limits itself by assumption. Bare foreign adatoms that are under 1e-20 a site name no solid, unless the face also holds islands of them, or bare carbon chains.", "crowding": "A fragment's binding weakens as in DFT's layers of it, or of one with the same two or more atoms other than H, and steeply beyond the densest, which a small cell can make too sharp for a large ligand. Any other, and NH3, is raised by the layer's spreading pressure times its van der Waals footprint, and if it's volatile by at most its binding. Any attraction in DFT's layers is left out, unless single atoms gather into islands. A gas with a calculated vapour pressure counts as volatile above 1e-4 Pa, a sharp switch that can itself start or stop the growth. Only this cycle's own layers lend their curves, so another cycle on this face may crowd the same fragment differently. A molecule that may lie on top of the layer takes almost no room, so one that evaporates slowly can pile up past a layer. A metal complex's saddle is raised as its reactants are, and any other by the mean of its two sides. There are no hydrogen bonds between unlike species, so NH3 and H2O are hindered too much. In 5678 of our rev-vdW-DF2 calculations of a fragment or a saddle in a layer of another, made after this rule was chosen, the mean rise was 0.52 eV, and 0.80 eV by this rule, whose mean error was 0.50 eV (77% of the rises' mean size). 40% of those layers were of O, CO, Cl or F, and 75% on pure metals. A full layer can jam, since a step's products need their whole size in it, which can give a false lack of growth. Growth can be very sensitive to those sizes: making one residue 7% smaller cut one cycle's a hundredfold, and giving fragments that differ only in H their own sizes, in place of one, moved some onsets by over 200 K, in several functionals alike. The model also assumes that H crowds only H, that bare metal atoms crowd only each other, that a co-reactant's own O, N, halogen, Si, B, Al or Zn species crowd only each other (but for O beside a halide or oxide precursor), and that all the rest crowd each other. In DFT's layers those groups do crowd each other. The assumption stands in for a real layer's defects and for reactions on top of it, so the groups' amounts can add up to more than a real face holds. One further run has a single group. Where a layer was calculated in two cells, and its lone fragment binds more strongly in the wider one than in the narrower, that gain is left out, as is any smaller repulsion."}, "checks_against_measurements": ["This model missed our pass mark against published processes (70% of each outcome right, and temperatures within 50 K, better than guessing their median and 75% in order). So did an earlier version, whose cases guided its changes. It ran at its own doses, on flat faces, and is fitted to no case, but wasn't built blind to any. Growth counted, self-limited or not, at any temperature that the paper tried, unless one foreign solid stayed favoured. The figures are rev-vdW-DF2's. Its new cases are too few for a pass. Of 6 processes that grew the metal, it grew it in 3, but all of those are just old cases with one more dose. In 6 that grew an oxide or a nitride, it grew no metal, but nothing else either. For 7 precursors, its temperatures of decomposition were a mean 219 K from the published ones (42% of the absolute temperature; +162 K with its sign), or 120 K (23%; +40 K) if their carbon can become graphite, against 85 K for guessing their median. Many of the published ones are only upper bounds, and one is disputed. On the old cases, which are no test of the changes, it grew the metal in 19 of the 24 that did (RPBE in 4, and rev-vdW-DF2 in 2 if every adsorbate crowds every other), and wrongly in 3 of the 11 that didn't. It was off by 78 K (16%; +58 K) in 18 lowest reported temperatures of growth, against 47 K for guessing, and by 267 K (50%; +255 K) in 8 of decomposition, or 126 K (24%; +37 K) with graphite, against 86 K. Temperatures outside 50 to 650 °C count as those ends, and without graphite 9 of the 15 precursors didn't decompose below 650 °C. Most of the processes that grew the metal burn the ligands of Ru, Rh or Ir, and none confirms the model's growth from a chloride, or of a silicide or an aluminide.", "The model also missed our pass mark on published processes for Co, Cu, Ni, Pt, W and four nitrides, with no silicide or aluminide among them. They were listed beforehand, but the model was then changed after runs on closely related cycles, and a few weren't calculated. In rev-vdW-DF2 it grew the metal in 13 of 15 that did (7 if every adsorbate crowds every other, and 4 in RPBE), though two of those were only a Cu precursor's own decomposition. The count stayed at 13 until more of nitrogen's steps were added, which made it 14, but that came after these results had been seen, so the gain is no test. It grew the metal in just 2 of 12 more that had been set aside as poorer tests. It grew a conducting nitride in 2 of 10 that did, and only from 450 °C. Of 28 that gave an oxide, another nitride or nothing, it wrongly grew the conductor in 11 (4 with that crowding), and nothing in 14. With O₂ or O₃ as the only co-reactant, all 12 processes of Co, Cu, Ni and W really gave oxides, but it gave the metal in 7. It was off by a mean 122 K (23% of the absolute temperature; +89 K with its sign) in 11 lowest reported temperatures of growth, most of all on the nitrides, against 79 K for guessing their median. In 11 temperatures of decomposition, many only bounds and none on Cu or Ni, it was off by 264 K (51%; +264 K), or 135 K (26%; +84 K) with graphite, against 66 K. Those figures count as 650 °C the 2 that didn't grow below that, and the 7 that didn't decompose (1 with graphite).", "Against the tabulated enthalpies of 26 whole reactions of 12 precursors (halides, carbonyls and RuO₄), for each molecule of precursor, the mean absolute error was 1.57 eV (47% of the mean size) in rev-vdW-DF2, 1.59 (47%) in r²SCAN+rVV10, 1.94 (57%) in optB88-vdW and 1.76 (52%) in RPBE. Every one was too far uphill in every method, so the methods' spread doesn't show this error. VASP repeated three of them in all but RPBE, and was a further 0.05 to 0.36 eV uphill (2% to 13% of the error). In rev-vdW-DF2, 93 differences between them of over 0.3 eV (5.1 on average) were 15% off, and 95% had the right sign. So rev-vdW-DF2 missed our pass mark (0.5 eV and 15%). For 3 that burn two precursors' ligands, the mean absolute error was 5.53 eV (8.9% of the mean size) in rev-vdW-DF2, 4.46 (7.1%) in r²SCAN+rVV10, 5.67 (9.1%) in optB88-vdW and 4.88 (7.8%) in RPBE. So rev-vdW-DF2 missed our pass mark (the same).", "Against 15 barriers of small molecules on Ru, Rh, Ir and NiAl, derived from measurements (three are those of functionals that match molecular beams, one of them RPBE), the mean absolute error was 0.41 eV (46% of the mean size) in rev-vdW-DF2, 0.50 (55%) in r²SCAN+rVV10, 0.35 (39%) in optB88-vdW and 0.16 (18%) in RPBE. On average rev-vdW-DF2 put the 7 from the gas 0.56 eV (77%) too low, the 5 splittings on the surface 0.29 eV (31%) too low and the 3 recombinations 0.28 eV (22%) too high. In rev-vdW-DF2, 29 differences between them of over 0.2 eV (0.87 on average) were 58% off, and 86% had the right sign. So rev-vdW-DF2 missed our pass mark (0.2 eV and 25%, with differences under 50% off and 85% right in sign). RPBE met it. Trends between faces are barely tested. No measured case had a halogen, a precursor or a large ligand, or was on Mo or a silicide.", "Against 9 binding energies of H, O and small molecules on Ru, Rh and Ir, derived from measurements, the mean absolute error was 0.33 eV (29% of the mean size) in rev-vdW-DF2, 0.49 (43%) in r²SCAN+rVV10, 0.33 (29%) in optB88-vdW and 0.29 (25%) in RPBE. In rev-vdW-DF2, all of them were too strong. RPBE's error is mostly that of NH₃ and two alkanes, which it binds too weakly or not at all. In rev-vdW-DF2, 7 differences between them of over 0.2 eV (0.61 on average) were 25% off, and 100% had the right sign. So rev-vdW-DF2 missed our pass mark (0.2 eV and 25%, with differences under 50% off and 85% right in sign). Trends between faces are barely tested. No measured case had a halogen, a precursor or a large ligand, or was on Mo or a compound."], "this_network": {"fragments": 80, "steps": {"with a saddle": 107, "with no saddle on their lowest proposed path": 2, "with an estimated top": 3}, "layers": 12}, "how_steps_are_given": "Each functional's list is the reaction energy and the barrier (electronic, in eV), and log10 of the rate constant per second at 200, 300 and 400 °C. All are for the bare face, and count from reactants that lie apart, so crowding changes them. A rate is the constant times each reactant's coverage, and a landing's is for one site at its dose's pressure. The bonds and the prefactor are rev-vdW-DF2's, and the prefactor goes with the electronic barrier at 300 °C. The lists of fastest steps rank only scissions, chosen transfers and desorption, and not additions or most other reverse steps, which may be faster.", "cycle": {"simulation": "rev-vdW-DF2's at 400 °C", "outcome": "no growth of TiSi2, with solid SiC favoured", "route": "A closed route for one unit of film, which doesn't run at any useful rate. It's pieced together from the commonest steps in any of that simulation's cycles, with a preference for taking up a co-reactant and for ordinary by-products. On balance this route takes up no H2.", "net": {"reaction": "Ti(CH3)2Cp2(g) + 2 SiH4(g) → TiSi2(s) + 6 C2H4(g)", "electronic energy, and free energy at 200, 300 and 400 °C with each gas at 1 bar, in eV": {"rev-vdW-DF2": [0.59, -1.46, -1.96, -2.45], "r²SCAN+rVV10": [0.92, -1.13, -1.63, -2.12], "optB88-vdW": [0.92, -1.13, -1.63, -2.12], "RPBE": [-0.34, -2.39, -2.89, -3.38]}, "agreement": "The functionals agree on the sign at 300 °C, where they differ by up to 1.26 eV, or 62% of its mean size.", "by_other_methods": {"about": "Enthalpy at 298 K, partly from measurement. The gases and the solid's free atoms are in each method, in Gaussians, with rev-vdW-DF2's vibrations. The atoms condense by their elements' measured enthalpies of sublimation (CRC Handbook, 2000), and a compound forms from its elements in rev-vdW-DF2. It has no spin–orbit coupling, whose lowering of a heavy atom would put deposition further downhill. No rate or simulation uses it. Against the tabulated enthalpies of 12 reductions of gaseous halides and oxides by H₂, the mean absolute error was 0.46 eV (20% of the mean size) in ωB97M-V, 0.55 (23%) in ωB97M(2) and 0.35 (15%) in CCSD(T). So ωB97M-V missed our pass mark (0.5 eV and 15%). On the 26 reactions by which the slabs' methods were checked, the mean absolute error was 0.72 eV (21% of the mean size) in ωB97M-V, 0.85 (25%) in ωB97M(2) and 0.32 (9.4%) in CCSD(T). On the 3 that burn ligands, the mean absolute error was 1.68 eV (2.7% of the mean size) in ωB97M-V, 1.68 (2.7%) in ωB97M(2) and 0.32 (2.1%) in CCSD(T) (on the 1 that gave a value). No scored case had Rh or Ir.", "enthalpy_at_25_°C_eV": {"CCSD(T)": 0.49, "ωB97M-V": 0.19, "ωB97M(2)": 0.68}}}, "doses": [{"dose": "Ti(CH3)2Cp2", "sum": "Ti(CH3)2Cp2(g) → Ti(Cp)* + 11/2 H2(g) + 7 C*", "steps": [{"step": "Ti(CH3)2Cp2(g) → Ti(CH3)2Cp2*", "rev-vdW-DF2": [-1.26, 0.0, 3.7, 3.7, 3.7], "r²SCAN+rVV10": [-1.41, 0.0, 3.7, 3.7, 3.7], "optB88-vdW": [-1.31, 0.0, 3.7, 3.7, 3.7], "RPBE": [0.0, 0.0, -2.2, -2.0, -1.8]}, {"step": "Ti(CH3)2Cp2* → Ti(CH3)Cp2* + CH3*", "note": "Its top isn't a converged saddle, but is held where a learned potential's was.", "rev-vdW-DF2": [-0.61, 0.3, 8.4, 9.0, 9.4], "r²SCAN+rVV10": [-0.84, 0.33, 8.1, 8.7, 9.2], "optB88-vdW": [-0.54, 0.3, 8.4, 9.0, 9.4], "RPBE": [-0.62, 0.7, 4.2, 5.5, 6.5], "log10_prefactor": 11.7}, {"step": "Ti(CH3)Cp2* → TiCp2* + CH3*", "note": "Its lowest proposed path had no saddle. Any further barrier is the height of a pose on that path over the lowest one.", "rev-vdW-DF2": [-1.31, 0.0, 13.0, 13.1, 13.1], "r²SCAN+rVV10": [-1.25, 0.0, 13.0, 13.1, 13.1], "optB88-vdW": [-1.26, 0.0, 13.0, 13.1, 13.1], "RPBE": [-0.68, 0.04, 11.6, 11.7, 11.8], "log10_prefactor": 13.1}, {"step": "TiCp2* → Ti(cyclo[CCHCHCHCH])(Cp)* + H*", "rev-vdW-DF2": [-1.11, 0.25, 11.6, 11.9, 12.0], "r²SCAN+rVV10": [-1.15, 0.25, 11.6, 11.8, 12.0], "optB88-vdW": [-1.01, 0.3, 11.1, 11.4, 11.7], "RPBE": [-0.92, 0.35, 10.6, 11.0, 11.3], "bonds_at_the_saddle": "C–H 1.48 Å", "log10_prefactor": 14.1}, {"step": "Ti(cyclo[CCHCHCHCH])(Cp)* → Ti(Cp)* + cyclo[CCHCHCHCH]*", "rev-vdW-DF2": [0.23, 1.17, 1.3, 3.3, 4.8], "r²SCAN+rVV10": [0.23, 1.14, 1.6, 3.6, 5.0], "optB88-vdW": [0.37, 1.07, 2.2, 4.2, 5.5], "RPBE": [0.43, 1.12, 1.7, 3.7, 5.2], "bonds_at_the_saddle": "Ti–C 2.66 Å", "log10_prefactor": 13.6}, {"step": "cyclo[CCHCHCHCH]* → cyclo[CCCHCHCH]* + H*", "rev-vdW-DF2": [-0.4, 0.26, 11.3, 11.6, 11.8], "r²SCAN+rVV10": [-0.45, 0.28, 11.0, 11.4, 11.7], "optB88-vdW": [-0.4, 0.26, 11.3, 11.6, 11.9], "RPBE": [-0.39, 0.07, 13.0, 13.1, 13.1], "bonds_at_the_saddle": "C–H 1.54 Å", "log10_prefactor": 13.9}, {"step": "cyclo[CCCHCHCH]* → CCHCHCHC*", "rev-vdW-DF2": [0.38, 1.5, -1.7, 1.1, 3.0], "r²SCAN+rVV10": [0.32, 1.6, -2.7, 0.2, 2.3], "optB88-vdW": [0.31, 1.4, -0.6, 2.0, 3.8], "RPBE": [0.23, 1.25, 1.0, 3.3, 4.9], "bonds_at_the_saddle": "C–C 1.97 Å", "log10_prefactor": 14.3}, {"step": "CCHCHCHC* → CHCHCHC* + C*", "rev-vdW-DF2": [-0.29, 1.02, 2.1, 4.0, 5.4], "r²SCAN+rVV10": [-0.24, 1.11, 1.2, 3.2, 4.7], "optB88-vdW": [-0.28, 0.94, 3.0, 4.7, 6.0], "RPBE": [0.06, 1.01, 2.2, 4.1, 5.4], "bonds_at_the_saddle": "C–C 2.16 Å", "log10_prefactor": 13.0}, {"step": "CHCHCHC* → CCHCHC* + H*", "rev-vdW-DF2": [0.05, 0.71, 7.0, 8.0, 8.8], "r²SCAN+rVV10": [-0.16, 0.75, 6.5, 7.7, 8.5], "optB88-vdW": [0.01, 0.76, 6.4, 7.5, 8.4], "RPBE": [-0.06, 0.76, 6.4, 7.6, 8.4], "bonds_at_the_saddle": "C–H 1.63 Å", "log10_prefactor": 14.3}, {"step": "CCHCHC* → CHCHC* + C*", "rev-vdW-DF2": [-0.46, 1.37, -1.1, 1.4, 3.2], "r²SCAN+rVV10": [-0.46, 1.48, -2.2, 0.5, 2.4], "optB88-vdW": [-0.51, 1.33, -0.6, 1.8, 3.5], "RPBE": [-0.29, 1.39, -1.3, 1.2, 3.0], "bonds_at_the_saddle": "C–C 2.14 Å", "log10_prefactor": 13.5}, {"step": "CHCHC* → CHCC* + H*", "rev-vdW-DF2": [0.44, 1.53, -1.4, 1.2, 3.0], "r²SCAN+rVV10": [0.39, 1.6, -2.2, 0.5, 2.4], "optB88-vdW": [0.44, 1.59, -2.0, 0.7, 2.6], "RPBE": [0.52, 1.63, -2.5, 0.3, 2.2], "bonds_at_the_saddle": "C–H 1.34 Å", "log10_prefactor": 14.6}, {"step": "CHCC* → C2* + CH*", "rev-vdW-DF2": [0.15, 1.49, -2.3, 0.4, 2.2], "r²SCAN+rVV10": [0.05, 1.68, -4.3, -1.3, 0.8], "optB88-vdW": [0.21, 1.51, -2.5, 0.2, 2.1], "RPBE": [0.09, 1.6, -3.4, -0.6, 1.4], "bonds_at_the_saddle": "C–C 2.12 Å", "log10_prefactor": 13.5}, {"step": "C2* → 2 C*", "rev-vdW-DF2": [-0.84, 0.88, 4.4, 6.0, 7.1], "r²SCAN+rVV10": [-0.97, 0.98, 3.3, 5.1, 6.4], "optB88-vdW": [-0.97, 0.83, 4.9, 6.4, 7.5], "RPBE": [-0.67, 1.02, 2.9, 4.7, 6.0], "bonds_at_the_saddle": "C–C 1.94 Å", "log10_prefactor": 13.7}, {"step": "CH3* → CH2* + H*", "times": "2", "rev-vdW-DF2": [0.42, 0.92, 4.4, 5.9, 6.9], "r²SCAN+rVV10": [0.42, 1.0, 3.5, 5.1, 6.3], "optB88-vdW": [0.41, 0.94, 4.1, 5.7, 6.7], "RPBE": [0.51, 1.01, 3.4, 5.1, 6.2], "bonds_at_the_saddle": "C–H 1.79 Å", "log10_prefactor": 13.9}, {"step": "CH2* → CH* + H*", "times": "2", "rev-vdW-DF2": [-0.33, 0.75, 6.2, 7.3, 8.2], "r²SCAN+rVV10": [-0.45, 0.84, 5.2, 6.6, 7.5], "optB88-vdW": [-0.29, 0.82, 5.4, 6.8, 7.7], "RPBE": [-0.23, 0.87, 4.9, 6.3, 7.3], "bonds_at_the_saddle": "C–H 1.64 Å", "log10_prefactor": 14.0}, {"step": "CH* → C* + H*", "times": "3", "rev-vdW-DF2": [0.19, 1.5, -1.5, 1.1, 2.9], "r²SCAN+rVV10": [0.19, 1.67, -3.3, -0.5, 1.6], "optB88-vdW": [0.15, 1.51, -1.6, 1.0, 2.8], "RPBE": [0.3, 1.57, -2.3, 0.4, 2.3], "bonds_at_the_saddle": "C–H 1.61 Å", "log10_prefactor": 14.2}, {"step": "2 H* → H2*", "times": "11/2", "note": "Its top is the highest of several saddles.", "rev-vdW-DF2": [0.77, 0.95, 3.6, 5.5, 6.8], "r²SCAN+rVV10": [0.99, 1.16, 1.5, 3.7, 5.3], "optB88-vdW": [0.72, 0.92, 4.0, 5.9, 7.1], "RPBE": [0.57, 0.84, 4.9, 6.5, 7.7], "bonds_at_the_saddle": "H–H 0.77 Å", "log10_prefactor": 13.9}, {"step": "H2* → H2(g)", "times": "11/2", "rev-vdW-DF2": [0.05, 0.05, 11.1, 11.0, 11.0], "r²SCAN+rVV10": [0.04, 0.04, 11.2, 11.1, 11.0], "optB88-vdW": [0.06, 0.06, 11.0, 10.9, 10.9], "RPBE": [-0.01, 0.0, 11.7, 11.5, 11.4], "log10_prefactor": 11.5}]}, {"dose": "SiH4", "sum": "2 SiH4(g) → 4 H2(g) + 2 Si*", "steps": [{"step": "SiH4(g) → SiH4*", "times": "2", "rev-vdW-DF2": [-0.22, 0.0, 5.0, 4.8, 4.7], "r²SCAN+rVV10": [-0.21, 0.0, 4.9, 4.8, 4.7], "optB88-vdW": [-0.21, 0.0, 4.9, 4.7, 4.6], "RPBE": [0.32, 0.32, -0.7, 0.1, 0.7]}, {"step": "SiH4* → SiH3* + H*", "times": "2", "rev-vdW-DF2": [-1.15, 0.08, 12.1, 12.1, 12.1], "r²SCAN+rVV10": [-1.35, 0.06, 12.3, 12.3, 12.3], "optB88-vdW": [-1.08, 0.15, 11.4, 11.5, 11.6], "RPBE": [-1.04, 0.13, 11.5, 11.7, 11.8], "bonds_at_the_saddle": "Si–H 1.80 Å", "log10_prefactor": 12.8}, {"step": "SiH3* → SiH2* + H*", "times": "2", "rev-vdW-DF2": [-0.03, 0.55, 7.9, 8.8, 9.4], "r²SCAN+rVV10": [-0.17, 0.63, 7.0, 8.1, 8.9], "optB88-vdW": [0.05, 0.58, 7.6, 8.6, 9.2], "RPBE": [0.04, 0.59, 7.4, 8.4, 9.1], "bonds_at_the_saddle": "Si–H 2.31 Å", "log10_prefactor": 13.6}, {"step": "SiH2* → SiH* + H*", "times": "2", "rev-vdW-DF2": [-0.49, 0.2, 11.7, 12.0, 12.3], "r²SCAN+rVV10": [-0.51, 0.33, 10.4, 10.9, 11.3], "optB88-vdW": [-0.42, 0.29, 10.8, 11.3, 11.6], "RPBE": [-0.53, 0.17, 12.0, 12.3, 12.5], "bonds_at_the_saddle": "Si–H 2.15 Å", "log10_prefactor": 13.8}, {"step": "SiH* → Si* + H*", "times": "2", "rev-vdW-DF2": [0.02, 0.42, 8.8, 9.5, 10.0], "r²SCAN+rVV10": [-0.03, 0.46, 8.4, 9.2, 9.7], "optB88-vdW": [-0.03, 0.39, 9.2, 9.8, 10.2], "RPBE": [0.08, 0.49, 8.1, 8.9, 9.5], "bonds_at_the_saddle": "Si–H 2.14 Å", "log10_prefactor": 13.2}, {"step": "2 H* → H2*", "times": "4", "values": "as above"}, {"step": "H2* → H2(g)", "times": "4", "values": "as above"}]}, {"dose": "H2", "sum": "Ti(Cp)* + 19/2 H2(g) + 2 Si* + 7 C* → TiSi2(s) + 6 C2H4(g)", "steps": [{"step": "Ti(Cp)* → Ti(cyclo[CCHCHCHCH])* + H*", "rev-vdW-DF2": [0.31, 2.03, -7.3, -3.8, -1.4], "r²SCAN+rVV10": [0.26, 2.1, -8.0, -4.4, -1.9], "optB88-vdW": [0.38, 2.15, -8.5, -4.8, -2.2], "RPBE": [0.7, 2.28, -10.0, -6.1, -3.3], "bonds_at_the_saddle": "C–H 1.65 Å", "log10_prefactor": 14.0}, {"step": "Ti(cyclo[CCHCHCHCH])* → Ti* + cyclo[CCHCHCHCH]*", "rev-vdW-DF2": [1.42, 2.31, -10.9, -6.7, -3.7], "r²SCAN+rVV10": [1.44, 2.4, -11.9, -7.4, -4.3], "optB88-vdW": [1.49, 2.24, -10.2, -6.1, -3.2], "RPBE": [1.65, 2.0, -7.6, -4.0, -1.4], "bonds_at_the_saddle": "Ti–C 3.13 Å", "log10_prefactor": 13.6}, {"step": "cyclo[CCHCHCHCH]* → cyclo[CCCHCHCH]* + H*", "values": "as above"}, {"step": "cyclo[CCCHCHCH]* → CCHCHCHC*", "values": "as above"}, {"step": "CCHCHCHC* → CHCHCHC* + C*", "values": "as above"}, {"step": "CHCHCHC* → CCHCHC* + H*", "values": "as above"}, {"step": "CCHCHC* → CHCHC* + C*", "values": "as above"}, {"step": "CHCHC* → CHCC* + H*", "values": "as above"}, {"step": "CHCC* → C2* + CH*", "values": "as above"}, {"step": "H2(g) → H2*", "times": "19/2", "rev-vdW-DF2": [-0.05, 0.0, 5.8, 5.7, 5.7], "r²SCAN+rVV10": [-0.04, 0.0, 5.8, 5.7, 5.7], "optB88-vdW": [-0.06, 0.0, 5.8, 5.7, 5.7], "RPBE": [0.01, 0.01, 5.8, 5.7, 5.7]}, {"step": "H2* → 2 H*", "times": "19/2", "note": "Its top is the highest of several saddles.", "rev-vdW-DF2": [-0.77, 0.18, 8.2, 8.5, 8.7], "r²SCAN+rVV10": [-0.99, 0.16, 8.4, 8.7, 8.9], "optB88-vdW": [-0.72, 0.2, 8.0, 8.4, 8.6], "RPBE": [-0.57, 0.27, 7.2, 7.7, 8.1], "bonds_at_the_saddle": "H–H 0.77 Å", "log10_prefactor": 10.1}, {"step": "C2* + H* → CHC*", "rev-vdW-DF2": [-0.37, 0.89, 4.1, 5.8, 6.9], "r²SCAN+rVV10": [-0.26, 1.03, 2.7, 4.5, 5.9], "optB88-vdW": [-0.4, 0.88, 4.2, 5.8, 6.9], "RPBE": [-0.35, 0.99, 3.0, 4.9, 6.1], "bonds_at_the_saddle": "C–H 1.50 Å", "log10_prefactor": 13.6}, {"step": "C* + H* → CH*", "times": "4", "rev-vdW-DF2": [-0.19, 1.31, -0.4, 2.0, 3.7], "r²SCAN+rVV10": [-0.19, 1.48, -2.2, 0.5, 2.4], "optB88-vdW": [-0.15, 1.36, -0.9, 1.6, 3.3], "RPBE": [-0.3, 1.27, 0.0, 2.3, 3.9], "bonds_at_the_saddle": "C–H 1.61 Å", "log10_prefactor": 13.5}, {"step": "CH* + C* → CHC*", "times": "5", "rev-vdW-DF2": [0.67, 1.46, -2.6, 0.1, 2.0], "r²SCAN+rVV10": [0.9, 1.62, -4.4, -1.4, 0.7], "optB88-vdW": [0.71, 1.52, -3.3, -0.5, 1.5], "RPBE": [0.62, 1.4, -2.0, 0.6, 2.4], "bonds_at_the_saddle": "C–C 1.98 Å", "log10_prefactor": 12.9}, {"step": "CHC* + H* → C2H2*", "times": "6", "rev-vdW-DF2": [-0.1, 0.41, 8.8, 9.5, 10.0], "r²SCAN+rVV10": [-0.15, 0.45, 8.3, 9.1, 9.7], "optB88-vdW": [-0.12, 0.44, 8.4, 9.2, 9.7], "RPBE": [-0.25, 0.41, 8.7, 9.5, 10.0], "bonds_at_the_saddle": "C–H 1.56 Å", "log10_prefactor": 13.1}, {"step": "C2H2* + H* → CH2CH*", "times": "6", "rev-vdW-DF2": [-0.15, 0.59, 7.4, 8.4, 9.1], "r²SCAN+rVV10": [-0.08, 0.7, 6.2, 7.4, 8.3], "optB88-vdW": [-0.19, 0.65, 6.8, 7.9, 8.7], "RPBE": [-0.23, 0.67, 6.5, 7.7, 8.5], "bonds_at_the_saddle": "C–H 1.62 Å", "log10_prefactor": 13.6}, {"step": "CH2CH* + H* → C2H4*", "times": "6", "rev-vdW-DF2": [0.06, 0.88, 4.0, 5.6, 6.6], "r²SCAN+rVV10": [0.03, 0.93, 3.5, 5.1, 6.2], "optB88-vdW": [0.07, 0.98, 3.0, 4.7, 5.9], "RPBE": [-0.07, 0.98, 3.0, 4.7, 5.9], "bonds_at_the_saddle": "C–H 1.60 Å", "log10_prefactor": 13.3}, {"step": "C2H4* → C2H4(g)", "times": "6", "rev-vdW-DF2": [1.18, 1.18, 4.8, 6.9, 8.3], "r²SCAN+rVV10": [1.41, 1.41, 2.4, 4.9, 6.6], "optB88-vdW": [1.13, 1.13, 5.4, 7.4, 8.7], "RPBE": [0.52, 0.52, 11.9, 12.7, 13.1], "log10_prefactor": 17.3}, {"step": "Ti* → Ti(s)", "reaction_energy_eV": {"rev-vdW-DF2": 0.47, "r²SCAN+rVV10": 0.6, "optB88-vdW": 0.43, "RPBE": 0.49}}, {"step": "1/2 Ti(s) + Si* → 1/2 TiSi2(s)", "times": "2", "reaction_energy_eV": {"rev-vdW-DF2": -0.81, "r²SCAN+rVV10": -0.82, "optB88-vdW": -0.71, "RPBE": -0.78}}]}]}, "competing_reactions": {"fastest_steps_of_each_reactant_and_ligand": {"Ti(CH3)2Cp2*": [{"step": "Ti(CH3)2Cp2* → Ti(CH3)Cp2* + CH3*", "values": "as above"}, {"step": "Ti(CH3)2Cp2* → Ti(CH3)2Cp2(g)", "rev-vdW-DF2": [1.26, 1.26, 5.5, 7.7, 9.2], "r²SCAN+rVV10": [1.41, 1.41, 3.9, 6.3, 8.0], "optB88-vdW": [1.31, 1.31, 5.0, 7.3, 8.8], "RPBE": [0.0, 0.0, 13.0, 13.1, 13.1], "log10_prefactor": 18.8}, {"step": "Ti(CH3)2Cp2* → Ti(CH2)(CH3)Cp2* + H*", "rev-vdW-DF2": [-0.45, 1.24, 1.4, 3.4, 4.8], "r²SCAN+rVV10": [-0.49, 1.32, 0.5, 2.6, 4.2], "optB88-vdW": [-0.46, 1.29, 0.8, 2.9, 4.4], "RPBE": [-0.16, 1.49, -1.3, 1.1, 2.9], "bonds_at_the_saddle": "C–H 1.62 Å", "log10_prefactor": 14.3}], "SiH4*": [{"step": "SiH4* → SiH4(g)", "rev-vdW-DF2": [0.22, 0.22, 13.0, 13.1, 13.1], "r²SCAN+rVV10": [0.21, 0.21, 13.0, 13.1, 13.1], "optB88-vdW": [0.21, 0.21, 13.0, 13.1, 13.1], "RPBE": [-0.32, 0.0, 13.0, 13.1, 13.1], "log10_prefactor": 15.0}, {"step": "SiH4* → SiH3* + H*", "values": "as above"}], "H2*": [{"step": "H2* → H2(g)", "values": "as above"}, {"step": "H2* → 2 H*", "values": "as above"}], "CH3*": [{"step": "CH3* → CH2* + H*", "values": "as above"}, {"step": "CH3* → CH3(g)", "rev-vdW-DF2": [2.7, 2.7, -11.0, -6.2, -2.9], "r²SCAN+rVV10": [2.68, 2.68, -10.7, -6.0, -2.7], "optB88-vdW": [2.64, 2.64, -10.3, -5.7, -2.4], "RPBE": [2.16, 2.16, -5.2, -1.4, 1.2], "log10_prefactor": 17.6}], "(Cp)*": [{"step": "(Cp)* → cyclo[CCHCHCHCH]* + H*", "rev-vdW-DF2": [-0.24, 0.86, 5.6, 7.0, 7.9], "r²SCAN+rVV10": [-0.32, 0.94, 4.7, 6.2, 7.3], "optB88-vdW": [-0.09, 0.89, 5.3, 6.7, 7.7], "RPBE": [0.19, 0.8, 6.3, 7.5, 8.4], "bonds_at_the_saddle": "C–H 1.65 Å", "log10_prefactor": 14.5}, {"step": "(Cp)* → CHCHCHCHCH*", "rev-vdW-DF2": [-0.21, 0.87, 4.2, 5.6, 6.6], "r²SCAN+rVV10": [-0.2, 0.88, 4.1, 5.5, 6.5], "optB88-vdW": [-0.12, 0.97, 3.1, 4.7, 5.9], "RPBE": [0.16, 1.16, 1.1, 3.1, 4.4], "bonds_at_the_saddle": "C–C 2.21 Å", "log10_prefactor": 13.3}]}, "the_precursor_alone": {"about": "One dose and purge of the precursor on the clean face at 400 °C, in rev-vdW-DF2's simulation.", "gases_given_off_less_taken_up_per_nm2": {"H2(g)": 3.4, "Ti(CH3)2Cp2(g)": -0.66}, "left_on_each_nm2": {"Si*": 3.8, "C*": 2.3, "CHCC*": 0.72, "Ti(Cp)*": 0.49, "Ti(cyclo[CCHCHCHCH])*": 0.18, "C2*": 0.088}, "one_of_its_routes": "Ti(CH3)2Cp2(g) → Ti(Cp)* + CHCC* + 5 H2(g) + 4 C*", "steps": [{"step": "Ti(CH3)2Cp2(g) → Ti(CH3)2Cp2*", "values": "as above"}, {"step": "Ti(CH3)2Cp2* → Ti(CH3)Cp2* + CH3*", "values": "as above"}, {"step": "Ti(CH3)Cp2* → TiCp2* + CH3*", "values": "as above"}, {"step": "TiCp2* → Ti(cyclo[CCHCHCHCH])(Cp)* + H*", "values": "as above"}, {"step": "Ti(cyclo[CCHCHCHCH])(Cp)* → Ti(Cp)* + cyclo[CCHCHCHCH]*", "values": "as above"}, {"step": "cyclo[CCHCHCHCH]* → cyclo[CCCHCHCH]* + H*", "values": "as above"}, {"step": "cyclo[CCCHCHCH]* → CCHCHCHC*", "values": "as above"}, {"step": "CCHCHCHC* → CHCHCHC* + C*", "values": "as above"}, {"step": "CHCHCHC* → CCHCHC* + H*", "values": "as above"}, {"step": "CCHCHC* → CHCHC* + C*", "values": "as above"}, {"step": "CHCHC* → CHCC* + H*", "values": "as above"}, {"step": "CH3* → CH2* + H*", "times": "2", "values": "as above"}, {"step": "CH2* → CH* + H*", "times": "2", "values": "as above"}, {"step": "CH* → C* + H*", "times": "2", "values": "as above"}, {"step": "2 H* → H2*", "times": "5", "values": "as above"}, {"step": "H2* → H2(g)", "times": "5", "values": "as above"}]}, "by_thermodynamics": {"about": "Each reactant's most favourable overall reaction by itself or with the film, whatever its rate, among the calculated solids and this network's gases, by rev-vdW-DF2's free energy at 300 °C.", "Ti(CH3)2Cp2": {"reaction": "11/3 TiSi2(s) + Ti(CH3)2Cp2(g) → 22/3 SiC(s) + 14/3 TiC(s) + 8 H2(g)", "electronic energy, and free energy at 200, 300 and 400 °C with each gas at 1 bar, in eV": {"rev-vdW-DF2": [-6.19, -11.1, -11.76, -12.43], "r²SCAN+rVV10": [-6.89, -11.8, -12.46, -13.13], "optB88-vdW": [-7.34, -12.25, -12.91, -13.58], "RPBE": [-2.27, -7.18, -7.84, -8.51]}, "agreement": "The functionals agree on the sign at 300 °C, where they differ by up to 5.07 eV, or 45% of its mean size."}, "SiH4": {"reaction": "SiH4(g) → Si(s) + 2 H2(g)", "electronic energy, and free energy at 200, 300 and 400 °C with each gas at 1 bar, in eV": {"rev-vdW-DF2": [-0.24, -0.74, -0.84, -0.94], "r²SCAN+rVV10": [-0.18, -0.69, -0.78, -0.88], "optB88-vdW": [-0.2, -0.7, -0.8, -0.9], "RPBE": [0.0, -0.51, -0.6, -0.7]}, "agreement": "The functionals agree on the sign at 300 °C, where they differ by up to 0.24 eV, or 32% of its mean size."}, "H2": "none"}, "decomposition_in_the_gas": {"method": "Single points in Gaussian bases in our DFT code, on PBE0-D3(BJ) structures, for the single steps that a search with the learned potential OrbMol-v2 found likeliest. Saddles have transition-state theory's rates, and bonds that break without one a ceiling, from rejoining at every collision. The rates are for 10 Pa of the vapour in 100 Pa of N2, and are forward ones alone, so less is lost where the products rejoin. Surfaces, chains and routes of several steps aren't counted, and can be far faster. Against 5 measured rates of silanes' and aluminium alkyls' eliminations at high pressure, the rates were off by a mean factor of 18.1 in ωB97M-V, 19.8 in PBE0-D3(BJ) and 86.0 in r²SCAN-D4. As free-energy barriers, in ωB97M-V, 8 differences between them of over 0.2 eV (0.68 on average) were 29% off, and 100% had the right sign. So ωB97M-V missed our pass mark (tenfold, with differences under 50% off and 85% right in sign). No transition metal's rate was checked, nor the slowing at low pressure. These rates aren't in the simulation.", "Ti(CH3)2Cp2": {"fastest_at_400_°C": "Ti(CH3)2Cp2 → Ti(CH3)Cp2 + CH3", "log10 of a ceiling on the calculated channels' forward rate per second at 200, 300 and 400 °C": {"ωB97M-V": [1.0, 4.1, 6.0], "PBE0-D3(BJ)": [1.0, 4.1, 6.0], "r²SCAN-D4": [0.5, 3.6, 5.8], "ωB97M(2)": [-0.6, 2.1, 4.5], "CCSD(T)": [-0.4, 2.2, 4.4]}}, "SiH4": {"fastest_at_400_°C": "SiH4 → SiH2 + H2", "doubts": ["This molecule is one of the check's. At 837 °C and high pressure, ωB97M-V's rate for single molecules is 7.4 times too slow."], "log10 of the calculated channels' forward rate per second at 200, 300 and 400 °C": {"ωB97M-V": [-13.9, -9.4, -6.3], "PBE0-D3(BJ)": [-14.8, -10.2, -6.9], "r²SCAN-D4": [-15.2, -10.5, -7.2], "ωB97M(2)": [-14.9, -10.2, -7.0], "CCSD(T)": [-14.4, -9.8, -6.7]}}, "H2": {"fastest_at_400_°C": "H2 → 2 H", "log10 of a ceiling on the calculated channels' forward rate per second at 200, 300 and 400 °C": {"ωB97M-V": [-39.8, -31.6, -25.8], "PBE0-D3(BJ)": [-38.0, -30.1, -24.5], "r²SCAN-D4": [-39.4, -31.3, -25.6], "ωB97M(2)": [-39.8, -31.6, -25.8], "CCSD(T)": [-40.2, -31.9, -26.1]}}}}, "simulated_growth": {"about": "Simulated every 25 °C. Growth is the metal's atoms a nm² in the last cycle, and counts from 0.15. It's unlimited, as in chemical vapour deposition, if it's over 30 or if a dose of the precursor by itself still deposits over a quarter as much after 200 to 1,900 s of it, on the shared steps, which lack any traps or routes that this cycle's add. That deposit may then still be changing, by tenfold or more. What one reactant deposits otherwise is named at about that share, and etching is a net loss of the metal. Such rates assume an endless supply of gas. Self-limited growth needn't be saturated, since the cycle may clear the residues that stop a reactant by itself. A window is where growth is self-limited, the metal's share of the deposit is within 9 at.% of the film's, the precursor doesn't go on depositing with its residues, and no foreign solid is named. One is named only if it's favoured at the end of every dose (in unlimited growth, of the precursor's), among the elements and the incomplete set of compounds, nearly all binary, that were calculated. The face also has to hold over one atom a nm² of each of its foreign elements, even if only in whole ligands, so a solid may be favoured within a window too. Of several, the one that gains most for each of its atoms is named, though another may be more stable. All four functionals put every checked deposition from a halide, a carbonyl or RuO4 too far uphill, by about half of its enthalpy's mean size, so a lack of growth, or etching, may be false even where they agree.", "doubt": "The precursor's carbon has no sink in the model's main runs, so any that stays shuts the face, and limits the growth by assumption. A lack of deposition by the precursor alone, or a window's upper end, is therefore no sign that it's stable. In the other limit, if its carbon can also become graphite with no barrier, which may be too easy, the precursor alone first goes on depositing at 500 °C in rev-vdW-DF2. Only bare C atoms and chains become graphite, so any other fragments can jam the face, and delay that by over 100 K.", "rev-vdW-DF2": {"outcomes": {"50 to 650 °C": "no growth of TiSi2, with solid SiC favoured"}, "°C": [100, 150, 200, 250, 300, 350, 400], "Ti in a cycle": [0, 0, 0, 0, 0, 0, 0.0077], "Si in a cycle": [0, 0, 0, 0, 0, 0, 0.015], "Ti from the precursor alone, with no sink for its carbon": [0, 0, 0, 0, 0, 0, 0], "Ti from the precursor alone, if its residues can form solids, and its carbon graphite, with no barrier": [0, 0, 0, 0, 0, 0, 0], "C left in broken ligands by its first dose": [8.0, 7.7, 7.4, 7.1, 6.7, 5.4, 5.5], "at_400_°C_where_the_cycles_give_no_growth": {"left_on_each_nm2": {"Si*": 15, "Ti(Cp)*": 1.0, "Ti(cyclo[CCHCHCHCH])*": 0.73, "C*": 0.55}, "most_limiting_step": "Ti(cyclo[CCHCHCHCH])* → Ti* + cyclo[CCHCHCHCH]*, in the dose and purge of SiH4. Its barrier on the bare face is 2.31 eV. Made ten times faster both ways, it raises the growth a few cycles later from 0.0078 to 0.055, the most of 20 tried that pile up no residue. Over the last 20 of 200 more cycles the mean growth is 0.017 with that haste, and 0.0082 without. It makes a bare adatom, which real growth may not need."}}, "r²SCAN+rVV10": {"outcomes": {"50 to 650 °C": "no growth of TiSi2, with solid SiC favoured"}, "°C": [100, 150, 200, 250, 300, 350, 400], "Ti in a cycle": [0, 0, 0, 0, 0, 0, 0], "Si in a cycle": [0, 0, 0, 0, 0, 0, 0], "Ti from the precursor alone, with no sink for its carbon": [0, 0, 0, 0, 0, 0, 0], "Ti from the precursor alone, if its residues can form solids, and its carbon graphite, with no barrier": [0, 0, 0, 0, 0, 0, 0], "C left in broken ligands by its first dose": [8.5, 8.1, 7.7, 7.4, 6.9, 5.8, 5.3], "at_400_°C_where_the_cycles_give_no_growth": {"left_on_each_nm2": {"Si*": 15, "Ti(Cp)*": 2.2, "Ti(cyclo[CCHCHCHCH])*": 0.63, "C*": 0.083}, "most_limiting_step": "Ti(cyclo[CCHCHCHCH])* → Ti* + cyclo[CCHCHCHCH]*, in the dose and purge of SiH4. Its barrier on the bare face is 2.40 eV. Made ten times faster both ways, it raises the growth a few cycles later from 0.0017 to 0.014, the most of 20 tried that pile up no residue. Over the last 20 of 200 more cycles the mean growth is 0.013 with that haste, and 0.0017 without. It makes a bare adatom, which real growth may not need."}}, "optB88-vdW": {"outcomes": {"50 to 650 °C": "no growth of TiSi2, with solid SiC favoured"}, "°C": [100, 150, 200, 250, 300, 350, 400], "Ti in a cycle": [0, 0, 0, 0, 0, 0, 0.013], "Si in a cycle": [0, 0, 0, 0, 0, 0, 0.025], "Ti from the precursor alone, with no sink for its carbon": [0, 0, 0, 0, 0, 0, 0], "Ti from the precursor alone, if its residues can form solids, and its carbon graphite, with no barrier": [0, 0, 0, 0, 0, 0, 0.0095], "C left in broken ligands by its first dose": [8.3, 8.1, 7.8, 7.2, 6.2, 4.9, 4.7], "at_400_°C_where_the_cycles_give_no_growth": {"left_on_each_nm2": {"Si*": 15, "C*": 1.5, "Ti(Cp)*": 1.2, "Ti(cyclo[CCHCHCHCH])*": 0.4}, "most_limiting_step": "None was confirmed. Making Ti(cyclo[CCHCHCHCH])* → Ti* + cyclo[CCHCHCHCH]* ten times faster both ways raises the growth a few cycles later from 0.013 to 0.061, the most of 26 tried that pile up no residue, but that gain fades. Over the last 20 of 200 more cycles the mean growth is 0.019 with that haste, and 0.013 without. No other step was followed so long."}}, "RPBE": {"outcomes": {"50 to 650 °C": "no growth of TiSi2"}, "°C": [100, 150, 200, 250, 300, 350, 400], "Ti in a cycle": [0, 0, 0, 0, 0, 0, 0], "Si in a cycle": [0, 0, 0, 0, 0.017, 0, 0], "Ti from the precursor alone, with no sink for its carbon": [0, 0, 0, 0, 0, 0, 0], "Ti from the precursor alone, if its residues can form solids, and its carbon graphite, with no barrier": [0, 0, 0, 0, 0, 0, 0], "still_changing_in_the_last_cycle": "325 °C", "C left in broken ligands by its first dose": [0, 0, 0, 0, 0, 0, 0], "at_400_°C_where_the_cycles_give_no_growth": {"left_on_each_nm2": {"Si*": 9.9}, "most_limiting_step": "Ti(CH3)2Cp2* → Ti(CH3)Cp2* + CH3*, in the dose and purge of Ti(CH3)2Cp2. Its barrier on the bare face is 0.70 eV. Made ten times faster both ways, it raises the growth a few cycles later from 9.7e-08 to 3.3e-07, the most of 25 tried that pile up no residue. Over the last 20 of 200 more cycles the mean growth is 9.7e-07 with that haste, and 9.7e-08 without."}}, "rev-vdW-DF2, if every adsorbate crowds every other": {"50 to 100 °C": "no growth of TiSi2, with solid SiC favoured", "125 to 200 °C": "no growth of TiSi2, with solid C favoured", "225 to 400 °C": "no growth of TiSi2, with solid SiC favoured", "425 to 650 °C": "no growth of TiSi2"}}, "one_simulated_cycle": {"about": "Cycle 100 of rev-vdW-DF2's simulation at 400 °C, on each nm². Only the largest amounts are given.", "doses": [{"dose": "Ti(CH3)2Cp2", "gases_given_off_less_taken_up": {"H2(g)": 0.2, "Ti(CH3)2Cp2(g)": -0.011}, "left_after_its_purge": {"Si*": 15, "Ti(cyclo[CCHCHCHCH])*": 1.0, "Ti(Cp)*": 0.77, "C*": 0.63}, "change_in_solids": {}}, {"dose": "SiH4", "gases_given_off_less_taken_up": {"H2(g)": 0.23, "SiH4(g)": -0.015}, "left_after_its_purge": {"Si*": 15, "Ti(cyclo[CCHCHCHCH])*": 1.4, "C*": 0.65, "Ti(Cp)*": 0.4}, "change_in_solids": {}}, {"dose": "H2", "gases_given_off_less_taken_up": {"H2(g)": -0.43, "C2H4(g)": 0.058}, "left_after_its_purge": {"Si*": 15, "Ti(Cp)*": 1.0, "Ti(cyclo[CCHCHCHCH])*": 0.73, "C*": 0.55}, "change_in_solids": {}}], "atoms_still_piling_up_in_each_cycle": {"H": 0.014, "C": 0.011}}, "simulated_window_up_to_400_°C": {"rev-vdW-DF2": "none", "r²SCAN+rVV10": "none", "optB88-vdW": "none", "RPBE": "none", "agreement": "No functional has one.", "rev-vdW-DF2, if every adsorbate crowds every other": "none"}}